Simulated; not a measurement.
{"material": "amorphous La₅₂Al₄₈ oxide", "nominal_atomic_percent": {"Al": 19.2, "La": 20.8, "O": 60.0}, "how_its_cells_were_made": "The learned potential PET-MAD-S 1.6 cooled 6 melts of about 100 atoms (starting temperature 3700 to 3900 K) at 80 to 86 K/ps, with its pressure corrected to DFT's, to 45% of their starting temperature, and then to 300 K in a few ps. VASP, in r²SCAN+rVV10 without spin, then relaxed each glass's atoms and volume at 0 K. Springs kept the hot anions from pairing. So fast a quench leaves more disorder than a real glass has, and the composition may really crystallise or unmix.", "cell": "Number 3 of 6. One cell's values scatter about the glass's.", "atoms_in_the_cell": {"Al": 19, "La": 21, "O": 60}, "structure": {"method": "A learned potential's quench, last relaxed in r²SCAN+rVV10 by our DFT code.", "cubic_cell_side_angstrom": 11.201, "positions_angstrom": {"Al": [[2.88, 2.16, 7.01], [6.28, 7.64, 8.26], [5.04, 9.39, 10.5], [5.88, 3.26, 10.55], [10.91, 8.11, 5.0], [7.8, 8.89, 5.88], [8.05, 6.95, 3.4], [4.68, 3.55, 4.68], [10.35, 0.38, 9.77], [3.27, 7.34, 0.84], [2.88, 2.37, 10.17], [8.56, 3.14, 10.9], [0.7, 6.3, 10.44], [0.78, 6.94, 7.47], [5.77, 6.32, 5.42], [9.6, 5.59, 5.9], [3.68, 11.09, 8.58], [9.08, 2.37, 5.89], [7.3, 10.41, 0.79]], "La": [[4.15, 0.69, 1.38], [8.8, 11.15, 3.87], [1.84, 9.83, 3.3], [7.32, 3.81, 2.97], [1.18, 2.11, 4.57], [4.96, 0.54, 5.07], [9.23, 8.01, 9.02], [2.27, 6.12, 4.54], [2.78, 4.23, 1.44], [6.68, 6.49, 0.42], [10.58, 5.3, 2.13], [0.02, 3.42, 8.64], [9.88, 8.87, 1.45], [7.19, 0.32, 8.4], [7.5, 4.47, 7.99], [3.69, 5.67, 9.02], [3.68, 8.71, 6.59], [0.31, 10.65, 6.97], [1.52, 9.43, 10.26], [10.96, 1.58, 1.33], [5.63, 8.64, 3.19]], "O": [[6.45, 6.33, 2.85], [4.99, 10.91, 7.45], [8.16, 8.74, 3.16], [0.39, 5.83, 8.77], [5.49, 4.28, 9.2], [2.47, 9.04, 1.23], [6.06, 10.69, 2.09], [2.42, 0.7, 6.08], [2.27, 7.16, 10.47], [8.42, 2.27, 4.26], [11.16, 6.53, 5.89], [4.31, 7.08, 4.78], [9.07, 4.3, 9.64], [8.74, 6.37, 7.17], [7.91, 8.81, 0.23], [1.28, 8.85, 5.42], [8.71, 0.0, 1.5], [7.32, 8.89, 7.59], [3.74, 10.61, 10.32], [4.0, 9.75, 4.45], [1.55, 3.24, 6.73], [4.89, 8.34, 9.08], [11.14, 7.75, 3.31], [3.18, 4.13, 3.98], [4.2, 5.79, 0.28], [2.57, 6.49, 2.28], [2.43, 9.96, 8.1], [10.8, 7.59, 10.88], [4.9, 8.31, 0.71], [6.0, 4.63, 5.1], [0.75, 4.98, 0.35], [7.08, 7.48, 5.07], [6.88, 4.05, 0.56], [2.47, 6.73, 7.07], [5.38, 2.46, 3.46], [9.85, 1.91, 10.42], [4.32, 2.63, 6.12], [3.32, 1.6, 8.65], [10.99, 10.65, 11.14], [9.78, 3.92, 6.41], [9.58, 9.09, 5.62], [7.84, 2.12, 7.1], [0.73, 3.47, 2.77], [2.31, 3.89, 9.61], [6.3, 10.65, 10.54], [9.0, 5.66, 4.24], [0.47, 0.92, 8.75], [5.48, 6.57, 7.16], [7.22, 6.72, 9.38], [9.27, 3.35, 1.37], [9.35, 10.56, 8.76], [2.83, 0.83, 3.16], [10.35, 1.16, 5.76], [11.14, 0.0, 3.18], [8.76, 6.54, 1.74], [4.38, 2.6, 11.17], [0.18, 8.45, 8.11], [6.99, 10.34, 5.24], [7.19, 2.2, 10.04], [1.98, 1.77, 0.34]]}}, "density": {"method": "The volume that VASP's r²SCAN+rVV10 gave after the learned potential's quench.", "known_error": "It was 4% from the measured density (root mean square) in 45 oxide glasses and dense films.", "g_per_cm3": 5.19}, "thermal_conductivity": {"method": "Calculated by the harmonic theory of Allen and Feldman, in r²SCAN+rVV10 without spin, by our plane-wave PAW DFT code. That relaxed the cell's atoms again at its volume, to 0.003 eV/Å, and found its force constants by perturbation theory, at 500 eV and Γ. They were interpolated to 4×4×4 wavevectors, with the long-ranged forces of the Born charges. A mode's diffusivity sums its couplings to the others by the heat flux, and we gave that sum's delta function a Gaussian's standard deviation of 1.1 meV, which is four spacings of the lower half of the modes. The modes have Bose–Einstein statistics, and the structure is frozen at every temperature. Anharmonicity, the long free paths of sound waves, any electrons' heat and a film's interfaces are left out.", "known_error": "It usually reads low, and it failed its check on films. For about 55 bulk oxide glasses at room temperature, it gave a median 0.8 of the measured value, and 0.65 to 1.1 for eight in ten. About a quarter of those were measured as diffusivities, which we multiplied by our own heat capacities. For 19 oxide and nitride films the median was 0.8 too, but that range was 0.5 to 1.6, and it predicted the changes between one laboratory's films no better than assuming none. In–Zn and In–Ga–Zn oxides read 0.45 to 0.75, and no oxide of Hf or Zr could be checked. Other temperatures are nearly unchecked, and the cold values can be much lower still, as Si₃N₄'s was at 100 K.", "at_300_k_w_per_m_k": 0.765, "along_x_y_and_z_at_300_k_w_per_m_k": [0.776, 0.768, 0.752], "by_temperature_w_per_m_k": {"100 K": 0.393, "150 K": 0.539, "200 K": 0.642, "250 K": 0.714, "300 K": 0.765, "400 K": 0.829, "500 K": 0.865, "600 K": 0.886}}, "dielectric_response": {"method": "Perturbation theory in r²SCAN+rVV10 by our DFT code, on a shifted 2×2×2 mesh, with the ions' part from the harmonic modes at Γ. One soft mode can dominate that part in a cell.", "known_error": "These weren't themselves checked against measurements. In 356 oxide cells both constants were a median 2% above those of a method in VASP, whose static constant erred by about 25% against measured oxides. That one was 1.6 to 1.8 times too high for five of nine films with much La or Zr, and only 0.4 to 0.6 of the four highest measured constants, those of Nb₂O₅, SrTa₂O₆, LaLuO₃ and a bismuth borate.", "electronic_dielectric_constant": 3.68, "static_dielectric_constant": 20.4, "mean_born_charges_e": {"Al": 2.67, "La": 4.03, "O": -2.26}}, "run_times": ["r²SCAN+rVV10 relaxation, perturbation theory with a field and Allen–Feldman sums in our DFT code (100 atoms): 512 s on 16 vCPUs (AMD EPYC)."]}